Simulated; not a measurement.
{"formula": "NiSnO3", "space_group": "R3c", "property": "surface energy and band edges", "of": {"face": "(0 0 0 1)", "terminations": ["Sn, with 3 O at 0.90 Å beneath it as cut", "Ni, with 3 O at 0.90 Å beneath it as cut"]}, "method": {"name": "r²SCAN+U (U = 2.4 eV on Ni) on a slab, with HSE06 for the band edges that are marked so", "program": "dft"}, "notes": ["Those differ slightly, which adds to the error of any difference between the runs, and can by itself fail a check.", "The cut breaks 12.7 Ni–O (2.13 Å) and 12.7 Sn–O (2.13 Å) bonds per nm², for the two new faces together.", "The slab's two sides differ, so its energy and stress are their means, and any pair of numbers is in the order of the terminations.", "With a U, the d or f electrons at a face may have several states, and no other was sought.", "The slab is bare and stoichiometric. A learned potential (PET-OMat) chose its cut and starting positions, from which r²SCAN+U relaxed it, with its middle held.", "The values leave out spin–orbit coupling.", "The remaining notes are on the crystal's structure and ground state.", "In our tests on oxides of divalent Mn or Ni, the gap in r²SCAN with a U was mostly too narrow, by up to 1.8 eV.", "r²SCAN+U can choose the wrong magnetic order, or give one to a crystal that really has none."], "caution": "Some of these results are doubtful; see the notes after them.", "values": {"mean_surface_energy_J_per_m2": null, "ionisation_energy_eV": null, "electron_affinity_eV": null}, "structure": {"cell": {"a": 5.221, "c": 14.012}, "sites": [["Ni", "6a", 0, 0, 0], ["Sn", "6a", 0, 0, 0.2048], ["O", "18b", 0.0332, 0.3647, 0.2691]], "relaxed_in": "r²SCAN+U (U = 2.4 eV on Ni)", "starting_structure": "a calculated one from the Alexandria database", "slab": {"atoms": 50, "thickness_A": 23.4, "surface_cell": {"a": 5.22, "b": 5.22, "gamma": 120.0}}}, "ground_state": {"method": "r²SCAN+U", "program": "dft", "energy_above_hull_meV_per_atom": 22, "magnetic_order": "antiferromagnetic"}, "notes_on_the_results": {"notes": ["The slab, or the cell that it's set against, may not have kept the crystal's state of spins and orbitals, since the slab has under a quarter of that cell's gap. So its figures are unreliable, and none is given as a value.", "The remaining notes are on the crystal's structure and ground state.", "Learned potentials relaxed some other structures of this formula and put them higher, and DFT didn't calculate them, so one may still be lower."], "on_the_method": {"known_error": "None applies, since it gives no value."}}, "run_times": {"this_property": ["The learned potential PET-OMat, first guess at the structure, which DFT may not use (10 atoms): 12 s on 4 vCPUs (AMD EPYC).", "The learned potential PET-OMat, screening and relaxations of candidate slabs, 4 runs (at most 96 atoms): from 55 s (1 face) to 4.0 min (13 faces) on 16 vCPUs, summing to 7.4 min.", "r²SCAN+U relaxation in a fixed cell, 8 runs (spin-polarised, cell with vacuum): from 38 s (30 atoms, 16 k-points, 5 steps) to 16 min (100 atoms, 28 k-points, 6 steps) on 16 vCPUs (AMD EPYC), summing to 32 min.", "r²SCAN+U single point, 17 runs (spin-polarised): from 26 s (40 atoms, 6 k-points, cell with vacuum) to 9.4 min (60 atoms, 66 k-points, cell with vacuum) on 16 vCPUs (AMD EPYC), summing to 52 min.", "r²SCAN+U single point, 5 runs (spin-polarised): from 20 s (10 atoms, 96 k-points) to 66 s (20 atoms, 72 k-points) on 4 vCPUs (AMD EPYC), summing to 2.7 min.", "r²SCAN+U single point, 2 runs (100 atoms, 66 k-points, spin-polarised, cell with vacuum): 19 min each on 32 vCPUs (AMD EPYC).", "r²SCAN+U single point with band energies (60 atoms, 12 k-points, bands at 29 k-points, spin-polarised, cell with vacuum): 2.6 min on 16 vCPUs (AMD EPYC).", "r²SCAN+U single point with band energies (10 atoms, 4×4×4 k-mesh, bands at 1 k-point, spin-polarised): 12 s on 4 vCPUs (AMD EPYC).", "HSE06 single point with band energies (10 atoms, 4×4×4 k-mesh, bands at 1 k-point, spin-polarised): 40 s on 16 vCPUs (AMD EPYC).", "HSE06 single point, 2 runs (spin-polarised, cell with vacuum): 23 min (40 atoms, 6 k-points) and 2.5 h (30 atoms, 16 k-points) on 16 vCPUs (AMD EPYC).", "r²SCAN+U single point (50 atoms, 16 k-points, spin-polarised, cell with vacuum): 5.8 min on 16 vCPUs (AMD EPYC).", "r²SCAN+U single point (50 atoms, 110 k-points, spin-polarised, cell with vacuum): 21 min on 32 vCPUs (AMD EPYC).", "HSE06 single point, unfinished (60 atoms, 12 k-points, spin-polarised, cell with vacuum): 6.6 h on 16 vCPUs (AMD EPYC).", "Together these used 209 vCPU-hours.", "These runs were for 5 cuts of its faces together."]}}